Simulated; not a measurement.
{"formula": "V8Ga4CN3", "space_group": "P-3m1", "property": "electric field gradients and quadrupole couplings", "method": {"name": "r²SCAN", "program": "dft", "known_error": "In our tests on 74 crystals, none a known magnet or with a U, 83 quadrupole couplings lay typically 10% from the measured ones, but small ones can be far off, and in four salts with nearly degenerate d orbitals Fe's Mössbauer splittings were mostly 1.6 to 3 times too large."}, "notes": ["The gradients are for atoms at rest. Vzz is the tensor's principal value of largest size. A coupling is the size of eQVzz/h, for the isotope's tabulated quadrupole moment Q (Stone, IAEA, INDC(NDS)-0833, 2021). A site's number counts its element's sites in the structure's order.", "The gradients are those of the magnetic state, whose order, uneven filling of the orbitals or slight distortion can give a site a gradient or an asymmetry that the structure's symmetry forbids. Where it makes a site's atoms differ, the largest is given. An NQR line leaves out the hyperfine field of that order, which would split it."], "caution": "Some of these results are doubtful; see the notes after them.", "structure": {"cell": {"a": 2.891, "c": 25.72}, "sites": [["V", "2d", "1/3", "2/3", 0.0432], ["V", "2d", "1/3", "2/3", 0.2064], ["V", "2d", "1/3", "2/3", 0.5437], ["V", "2d", "1/3", "2/3", 0.708], ["Ga", "2d", "1/3", "2/3", 0.3741], ["Ga", "2d", "1/3", "2/3", 0.8751], ["C", "1a", 0, 0, 0], ["N", "1b", 0, 0, 0.5], ["N", "2c", 0, 0, 0.249]], "relaxed_in": "r²SCAN", "starting_structure": "a calculated one, made by putting other elements into a structure from the Materials Project or the Crystallography Open Database and relaxing it with the learned potential PET-OMat"}, "values": {"sites": {"V1": {"Vzz_1e21_V_per_m2": 1.51, "asymmetry": 0.03, "isotope": "51V", "quadrupole_coupling_size_MHz": 1.9, "highest_NQR_line_MHz": 0.408}, "V2": {"Vzz_1e21_V_per_m2": null}, "V3": {"Vzz_1e21_V_per_m2": -0.5, "asymmetry": 0.77, "isotope": "51V", "quadrupole_coupling_size_MHz": 0.634, "highest_NQR_line_MHz": 0.127}, "V4": {"Vzz_1e21_V_per_m2": -0.79, "asymmetry": 0.4, "isotope": "51V", "quadrupole_coupling_size_MHz": 0.988, "highest_NQR_line_MHz": 0.208}, "Ga1": {"Vzz_1e21_V_per_m2": -13.5, "asymmetry": 0.05, "Vzz_axis": "along c", "isotope": "69Ga", "quadrupole_coupling_size_MHz": 55.9, "highest_NQR_line_MHz": 27.9}, "Ga2": {"Vzz_1e21_V_per_m2": -12.9, "asymmetry": 0.01, "Vzz_axis": "along c", "isotope": "69Ga", "quadrupole_coupling_size_MHz": 53.5, "highest_NQR_line_MHz": 26.8}, "C": {"Vzz_1e21_V_per_m2": 0.13, "asymmetry": 0.07}, "N1": {"Vzz_1e21_V_per_m2": 0.34, "asymmetry": 0.08, "isotope": "14N", "quadrupole_coupling_size_MHz": 0.169, "highest_NQR_line_MHz": 0.13}, "N2": {"Vzz_1e21_V_per_m2": 0.14, "asymmetry": 0.18, "isotope": "14N", "quadrupole_coupling_size_MHz": 0.07, "highest_NQR_line_MHz": 0.056}}}, "ground_state": {"method": "r²SCAN", "program": "dft", "energy_above_hull_meV_per_atom": 8, "magnetic_order": "antiferromagnetic"}, "notes_on_the_results": {"notes": ["In 10²¹ V/m², Vzz comes out as −0.11 (asymmetry 0.89) at V2. That isn't given as a value, since it changes much with the k-points.", "By Löwdin's projections, Ga1's p orbital along the axis of Vzz holds 1.06 electrons, and the two across it 0.68 each on average; Ga2's p orbital along the axis of Vzz holds 1.04 electrons, and the two across it 0.68 each on average. These counts move charge from anions to cations, so they compare only between sites with like neighbours, and to about 0.03 electron. In our tests such counts followed large changes of a gradient, but not always those of about 10%.", "At V1, V3, V4, C, N1 and N2, a coarser mesh of k-points may change the gradient by up to a quarter, or by 0.04 × 10²¹ V/m² where it is small.", "Where the asymmetry is near 1, Vzz's sign and axis say little.", "The remaining notes are on the crystal's structure and ground state.", "DFT often gives a metal weak moments that the real one lacks, so this one's may not be real.", "In its magnetic order, a distortion shifts atoms by up to 0.01 Å, which is averaged out in the structure that is given."]}, "run_times": {"this_property": ["r²SCAN single point with electric field gradients, 2 runs (32 atoms, spin-polarised): 1.9 min (140 k-points) and 3.2 min (252 k-points) on 16 vCPUs (AMD EPYC).", "r²SCAN single point (32 atoms, 300 k-points, spin-polarised): 4.1 min on 16 vCPUs (AMD EPYC).", "Together these used 2.5 vCPU-hours."]}}